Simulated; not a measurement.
{"formula": "CaMg2Au", "space_group": "Cmcm", "property": "dilute substitutional solute", "of": {"solute": "Cu"}, "method": {"name": "r²SCAN supercell, relaxed in a fixed cell and corrected for its strain", "program": "dft", "known_error": "In pure non-magnetic metals, plain r²SCAN missed 22 measured heats of solution by 0.13 eV on average and up to 0.5, 32 changes of volume by 0.6 Å³ and up to 3.8, with transition metals' the worst, and 18 bindings with a vacancy by 0.07 eV and up to 0.2, and all three heats at saturation were 0.3 to 0.7 eV too high; no compound was checked."}, "notes": ["One atom of Cu took the place of one of Au or Mg or Ca in a supercell of 48 atoms that repeats every 10.7 Å, and the atoms were relaxed in the fixed cell. Each of three unlike sites was calculated.", "The values leave out spin–orbit coupling."], "caution": "Some of these results are doubtful; see the notes after them.", "structure": {"cell": {"a": 4.343, "b": 10.653, "c": 8.259}, "sites": [["Ca", "4c", 0, 0.0566, 0.25], ["Mg", "8f", 0, 0.345, 0.0571], ["Au", "4c", 0, 0.7687, 0.25]], "relaxed_in": "r²SCAN", "starting_structure": "a calculated one from the Materials Cloud three-dimensional crystals database, as copied in the data set Massive Atomic Diversity"}, "values": {"replaces": "Au", "heat_of_solution_from_its_element_eV": -0.04, "chemical_potential_of_the_replaced_atom_for_that_heat_from_its_element_eV": -1.71, "heat_of_solution_at_saturation_eV": 0.14, "change_of_volume_Å3_per_solute_atom": -5.1}, "ground_state": {"method": "r²SCAN", "program": "dft", "energy_above_hull_meV_per_atom": 0, "magnetic_order": "none"}, "notes_on_the_results": {"notes": ["Its heat of solution on Au is −0.04 eV, counted from fcc Cu (space group Fm-3m), so dissolving it gives off heat. That is for the growth of the host that favours the solute most, with a chemical potential, counted from the element at 0 K, of −1.71 eV for Au, in equilibrium with solid CaMg₂ from the Materials Project. The heat would be 0.76 eV on Mg and 1.86 eV on Ca, in the growth that favours each. So those differences needn't be site preferences. The Cu prefers the site of Au to that of Mg by 0.85 eV where the host is grown poorest in Au, and the site of Au to that of Mg by 0.68 eV where it is poorest in Mg or Ca. At saturation the heat on Au is 0.14 eV, with chemical potentials, counted from the elements at 0 K, of −0.18 eV for Cu and −1.71 eV for Au, in equilibrium with solid CaMg₂ from the Materials Project, solid CaMgAu from OQMD and solid Mg₂Cu from the Materials Project. That heat depends on how stable solid CaMgAu really is, for which only a predicted structure was used. The higher the heat at saturation, the less dissolves.", "With the Cu on Au, relaxing moves the nearest atoms: 6 Mg by 0.02 Å inwards; 3 Ca by 0.01 Å inwards on average. The Cu stays on the site, and as nearest neighbours has 6 Mg at 2.79 Å and 3 Ca at 3.05 to 3.12 Å. By the cell's stress and the host's bulk modulus, each atom of Cu would shrink the crystal by 5.1 Å³, or 21% of a mean atom's volume. The Cu has next to no moment.", "On Mg the Cu would change the volume by −11.1 Å³, and has 3 Au at 2.73 to 2.78 Å, 3 Mg at 2.96 to 3.11 Å and 1 Ca at 3.27 Å. On Ca it would change the volume by −14.3 Å³, ends 1.18 Å off the site, and has 1 Au at 2.78 Å, 4 Mg at 2.80 to 2.88 Å and 1 Ca at 3.12 Å.", "No site between the atoms was calculated. Each cell was relaxed again after the Cu had been pushed 0.3 Å off its place, so that no symmetry could hold it. That lowered the cell's energy by 0.07 eV for the lone Cu on Ca, and the results above are for that form. A lower form may still have been missed. Zero-point motion and the entropy of vibrations are left out."]}, "run_times": {"this_property": ["Choice of a supercell: 3 s on 16 vCPUs (AMD EPYC).", "r²SCAN single point (8 atoms, 864 k-points): 3.0 min on 4 vCPUs (Intel Xeon 6975P-C).", "r²SCAN single point, 10 runs: from 30 s (8 atoms, 864 k-points) to 3.4 min (48 atoms, 144 k-points) on 16 vCPUs (AMD EPYC), summing to 15 min.", "r²SCAN relaxation in a fixed cell, 10 runs (48 atoms, 16 k-points): from 27 s (3 steps) to 1.9 min (10 steps) on 16 vCPUs (AMD EPYC), summing to 8.7 min.", "Together these used 6.4 vCPU-hours.", "Its runs, timed or not, include those on the perfect crystal, but not any shared ones behind its elements' energies and its competing phases."]}}